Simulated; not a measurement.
{"formula": "BaRhAsO6", "space_group": "P312", "property": "effective masses", "method": {"name": "r²SCAN without spin–orbit coupling or phonons, as the bare bands' conductivity masses, averaged over each edge's carriers at 300 K", "program": "The DFT code and BoltzTraP2 26.3.1"}, "notes": ["A carrier's mass is the harmonic mean over directions.", "The distance to the next band is the least at one k-point, among the states within 0.1 eV of the edge.", "The masses are averaged over magnetic domains.", "The moments are held in their order, which a real crystal may have lost at 300 K. Another order, even of nearly the same energy, can halve or double a heavy mass.", "The remaining notes are on the crystal's structure and ground state.", "r²SCAN can choose the wrong magnetic order, or give one to a crystal that really has none."], "caution": "Some of these results are doubtful; see the notes after them.", "values": {"electron_mass_mₑ": 9.6, "electron_masses_by_direction_mₑ": {"in the ab plane": 14, "along c": 6.0}, "electron_density_of_states_mass_mₑ": 6.2, "effective_density_of_conduction_states_at_300_K_per_cm3": 3.9e+20, "distance_to_the_next_conduction_band_of_its_spin_eV": 0.08, "hole_mass_mₑ": 5.9, "hole_masses_by_direction_mₑ": {"in the ab plane": 5.6, "along c": 6.5}, "hole_density_of_states_mass_mₑ": 5.2, "effective_density_of_valence_states_at_300_K_per_cm3": 2.9e+20, "distance_to_the_next_valence_band_of_its_spin_eV": 0.3}, "structure": {"cell": {"a": 5.068, "c": 5.78}, "sites": [["Ba", "1a", 0, 0, 0], ["Rh", "1d", "1/3", "2/3", 0.5], ["As", "1f", "2/3", "1/3", 0.5], ["O", "6l", 0.3978, 0.016, 0.315]], "relaxed_in": "r²SCAN", "starting_structure": "a calculated one from the Alexandria database"}, "ground_state": {"method": "r²SCAN", "program": "dft", "energy_above_hull_meV_per_atom": 96, "magnetic_order": "antiferromagnetic"}, "notes_on_the_results": {"notes": ["The gap of these bands, 0.48 eV, is well under HSE06's, 1.73, but HSE06 can overstate the gaps of such compounds, so either may be the nearer.", "The real crystal may be a metal, without these band edges.", "The magnetic cell is twice as large as the crystal's primitive cell. That folds the bands, so the next band can be the same one, brought from another wavevector.", "The remaining notes are on the crystal's structure and ground state.", "Without a U, the gap in r²SCAN of a compound with moments on an open d shell can be several times too narrow.", "The ground state leaves out spin–orbit coupling, which is strong on Rh, and can change or remove the moments, and with them the order and any gap."], "on_the_method": {"known_error": "We have no test on magnets or on bands as narrow as its electrons' and holes', whose masses depend strongly on the functional, and whose real carriers often hop as small polarons."}}, "run_times": {"this_property": ["r²SCAN single point with band energies, 4 runs (18 atoms, 224 k-points, spin-polarised): from 54 s (bands at 66 k-points) to 1.9 min (bands at 320 k-points) on 16 vCPUs (AMD EPYC), summing to 5.3 min.", "BoltzTraP2, band interpolation and Boltzmann transport (18 atoms, 8 bands, 292 irreducible k-points): 5 s on 4 vCPUs (AMD EPYC).", "Together these used 85 vCPU-minutes."]}}